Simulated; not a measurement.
{"formula": "Hg2ReF6", "space_group": "P-31m", "property": "electric field gradients and quadrupole couplings", "method": {"name": "r²SCAN+rVV10", "program": "dft", "known_error": "These runs use the DFT code's usual PAW data, as the ground state did."}, "notes": ["The gradients are for atoms at rest. Vzz is the tensor's principal value of largest size. A coupling is the size of eQVzz/h, for the isotope's tabulated quadrupole moment Q (Stone, IAEA, INDC(NDS)-0833, 2021).", "Spin–orbit coupling is left out, which can move the gradients at and beside Hg and Re. In our tests it moved some heavy elements' by next to nothing, and Bi's in Bi₂Se₃ by over half.", "We haven't compared a gradient at Hg with measurement, so the known error doesn't cover it.", "The remaining notes are on the crystal's structure and ground state.", "Without a U, r²SCAN+rVV10 can turn an insulating oxide or halide with moments into a metal.", "The magnetic orders were compared without spin–orbit coupling, which is strong on Re, and can change which is lowest.", "r²SCAN+rVV10 can give a metal moments that are too large, or that the real one lacks, and can choose the wrong order."], "caution": "Some of these results are doubtful; see the notes after them.", "values": {"sites": {"Hg": {"Vzz_1e21_V_per_m2": 10.3, "asymmetry": 0.01, "Vzz_axis": "along c", "isotope": "201Hg", "quadrupole_coupling_size_MHz": 96.8, "highest_NQR_line_MHz": 48.4}, "Re": {"Vzz_1e21_V_per_m2": -27.6, "asymmetry": 0.03, "isotope": "187Re", "quadrupole_coupling_size_MHz": 1294, "highest_NQR_line_MHz": 388}, "F": {"Vzz_1e21_V_per_m2": 11.0, "asymmetry": 0.02}}}, "structure": {"cell": {"a": 4.874, "c": 7.149}, "sites": [["Hg", "2c", "1/3", "2/3", 0], ["Re", "1b", 0, 0, 0.5], ["F", "6k", 0.3088, 0, 0.3431]], "relaxed_in": "r²SCAN+rVV10", "starting_structure": "a calculated one from the Alexandria database"}, "ground_state": {"method": "r²SCAN+rVV10", "program": "dft", "energy_above_hull_meV_per_atom": 20, "magnetic_order": "antiferromagnetic", "kind_of_order_is_decided_in_this_method": false}, "notes_on_the_results": {"notes": ["At Re and F, a coarser mesh of k-points may change the gradient by up to a quarter, or by 0.04 × 10²¹ V/m² where it is small.", "The gradients are those of the magnetic state, whose order, uneven filling of the orbitals or slight distortion can give a site a gradient or an asymmetry that the structure's symmetry forbids. Where it makes a site's atoms differ, the largest is given. Vzz runs from +8.6 to +11.0 at F. An NQR line leaves out the hyperfine field of that order, which would split it.", "The remaining notes are on the crystal's structure and ground state.", "The crystal lies 20 meV per atom above another structure of this formula, one from our own calculations in space group C2/m.", "The magnetic order is undecided, since the lowest states are too close to rank with confidence.", "In its magnetic order, a distortion strains the crystal by up to 0.8% and shifts atoms by up to 0.08 Å, which is averaged out in the structure that is given."]}, "run_times": {"this_property": ["r²SCAN+rVV10 single point with electric field gradients (18 atoms, 704 k-points, spin-polarised): 3.0 min on 16 vCPUs (Intel Xeon).", "r²SCAN+rVV10 single point with electric field gradients on a coarser k-mesh as a check (18 atoms, 288 k-points, spin-polarised): 58 s on 16 vCPUs (Intel Xeon).", "Together these used 64 vCPU-minutes."]}}